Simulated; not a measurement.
{"formula": "AgAuF4", "space_group": "I4/mcm", "property": "electronic permittivity and Born charges", "method": {"name": "HSE06 perturbation theory, with the ions held, on the structure from r²SCAN", "program": "dft", "known_error": "In our tests of HSE06 on 19 crystals without moments, the electronic permittivity was typically 2% from the measured one, and at worst 35% too low."}, "notes": ["The indices and the reflectance, at normal incidence, hold well below the gap and above the vibrations, and the polarisability is by Clausius and Mossotti's relation. A single permittivity is a mean over directions, and the single index and the reflectance follow from the mean electronic permittivity. The principal indices are listed lowest first, and the birefringence is their spread.", "Tensors have x along a and y in the plane of a and b, and a Born tensor is that of the atom at its site's listed position, with a row for each direction of the field.", "The structure's stability wasn't tested in HSE06.", "The values leave out spin–orbit coupling.", "The remaining notes are on the crystal's structure and ground state.", "r²SCAN puts Cu's and Ag's filled d levels too high, so such a compound's gap is typically 1 to 2 eV too narrow, and can close."], "caution": "Some of these results are doubtful; see the notes after them.", "values": {"electronic_permittivity": 3.14, "refractive_index": 1.77, "principal_refractive_indices": [1.723, 1.723, 1.865], "birefringence": 0.142, "reflectance_below_the_gap": 0.077, "electronic_polarisability_Å3_per_formula_unit": 8.77, "electronic_permittivity_tensor": [[2.97, 0, 0], [0, 2.97, 0], [0, 0, 3.48]], "born_charges_e": [{"site": "Ag", "mean": 1.39, "tensor": [[1.35, 0, 0], [0, 1.35, 0], [0, 0, 1.47]]}, {"site": "Au", "mean": 2.42, "tensor": [[2.18, 1.04, 0], [1.04, 2.18, 0], [0, 0, 2.9]]}, {"site": "F", "mean": -0.95, "tensor": [[-0.88, -0.3, -0.45], [-0.3, -0.88, -0.45], [-0.48, -0.48, -1.09]]}]}, "structure": {"cell": {"a": 5.731, "c": 10.746}, "sites": [["Ag", "4a", 0, 0, 0.25], ["Au", "4d", 0, 0.5, 0], ["F", "16l", 0.1709, 0.6709, 0.1277]], "relaxed_in": "r²SCAN", "starting_structure": "a measured one from the Crystallography Open Database"}, "ground_state": {"method": "r²SCAN", "program": "dft", "energy_above_hull_meV_per_atom": 0, "magnetic_order": "none"}, "notes_on_the_results": {"notes": ["Where the gap without exact exchange is narrow or closed, as it is here, HSE06's electronic permittivity can be far off."]}, "run_times": {"this_property": ["HSE06 single point (12 atoms, 75 k-points): 18 s on 16 vCPUs (AMD EPYC).", "HSE06 DFPT permittivity and Born charges with their ground state (12 atoms, 75 k-points, 144-point k-mesh for the field's response in a reduced basis, 3×3×3 k-mesh for the exact exchange in that response): 32 min on 32 vCPUs (AMD EPYC).", "Together these used 17 vCPU-hours."]}}